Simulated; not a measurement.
{"formula": "SrZn2As2", "space_group": "Pnma", "property": "electric field gradients and quadrupole couplings", "method": {"name": "r²SCAN", "program": "dft", "known_error": "In our tests on 74 crystals, 83 quadrupole couplings of various elements lay typically 10% from the measured ones, and within 25% four times in five, though small ones can be far off."}, "notes": ["The gradients are for atoms at rest. Vzz is the tensor's principal value of largest size. A coupling is the size of eQVzz/h, for the isotope's tabulated quadrupole moment Q (Stone, IAEA, INDC(NDS)-0833, 2021). A site's number counts its element's sites in the structure's order."], "caution": "Some of these results are doubtful; see the notes after them.", "structure": {"cell": {"a": 9.914, "b": 4.135, "c": 10.708}, "sites": [["Sr", "4c", 0.2497, 0.25, 0.1824], ["Zn", "4c", 0.4089, 0.25, 0.4508], ["Zn", "4c", 0.4459, 0.25, 0.8897], ["As", "4c", 0.0207, 0.25, 0.8319], ["As", "4c", 0.1599, 0.25, 0.4687]], "relaxed_in": "r²SCAN", "starting_structure": "a calculated one from the Alexandria database"}, "values": {"sites": {"Sr": {"Vzz_1e21_V_per_m2": -2.7, "asymmetry": 0.74, "isotope": "87Sr", "quadrupole_coupling_size_MHz": 19.9, "highest_NQR_line_MHz": 3.17}, "Zn1": {"Vzz_1e21_V_per_m2": -1.28, "asymmetry": 0.23, "isotope": "67Zn", "quadrupole_coupling_size_MHz": 3.77, "highest_NQR_line_MHz": 1.12}, "Zn2": {"Vzz_1e21_V_per_m2": 3.41, "asymmetry": 0.56, "isotope": "67Zn", "quadrupole_coupling_size_MHz": 10.1, "highest_NQR_line_MHz": 2.86}, "As1": {"Vzz_1e21_V_per_m2": -8.19, "asymmetry": 0.76, "Vzz_axis": "at 77° to its shortest bond (to Zn)", "isotope": "75As", "quadrupole_coupling_size_MHz": 61.6, "highest_NQR_line_MHz": 33.6}, "As2": {"Vzz_1e21_V_per_m2": 5.03, "asymmetry": 0.92, "Vzz_axis": "along a (towards a neighbouring Zn)", "isotope": "75As", "quadrupole_coupling_size_MHz": 37.8, "highest_NQR_line_MHz": 21.4}}}, "ground_state": {"method": "r²SCAN", "program": "dft", "energy_above_hull_meV_per_atom": 29, "magnetic_order": "none"}, "notes_on_the_results": {"notes": ["By Löwdin's projections, As1's p orbital along the axis of Vzz holds 1.53 electrons, and the two across it 1.47 each on average; As2's p orbital along the axis of Vzz holds 1.48 electrons, and the two across it 1.50 each on average. These counts move charge from anions to cations, so they compare only between sites with like neighbours, and to about 0.03 electron. In our tests an imbalance of under 0.2 electron followed the gradient poorly.", "Where the asymmetry is near 1, Vzz's sign and axis say little.", "The remaining notes are on the crystal's structure and ground state.", "The crystal lies 29 meV per atom above another structure of this formula, one from the Materials Project in space group P-3m1.", "At its size, the gap in r²SCAN is typically 20 to 40% too narrow, by our tests, and can be under half the real one."]}, "run_times": {"this_property": ["r²SCAN single point with electric field gradients (20 atoms, 84 k-points): 32 s on 4 vCPUs (AMD EPYC).", "r²SCAN single point (20 atoms, 84 k-points): 52 s on 4 vCPUs (AMD EPYC).", "Together these used 5.6 vCPU-minutes."]}}